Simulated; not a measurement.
{"material": "YSi on GaP(110)", "family": "semiconductors under one contact", "design": {"semiconductor": "GaP", "face": "(110)", "contact": "YSi"}, "name": "YSi on GaP(110)", "semiconductor": "GaP", "semiconductor_face": "(110)", "contact": "YSi", "contact_structure": "CrB type", "contact_space_group": "Cmcm", "spin": "none, so any magnetic order is left out", "terminating_element": null, "segregated_element": null, "method": "Periodic cells of alternating semiconductor and contact, each with two interfaces and its own orientation of the contact, which takes the strain. The learned potential PET-MAD chose each cell's endings and arrangement. Our DFT code then relaxed all but the semiconductor's middle in r²SCAN (PAW, 480 eV). A barrier joins r²SCAN's Fermi level to the bulk's HSE06 band edges through the electrostatic potential in that middle, with spin–orbit coupling in the valence edge. It and the interface energy are means of the cell's two interfaces. The interface energy is against the bulk semiconductor and the strained contact, whose strain energy is the learned potential's, at the chemical potentials given, which are in the middle of any range that is left free, and against the pure element for any added atoms. That with no reservoir has each cell at the potentials that favour it least, of those that the two crystals allow. A relaxation has settled once its forces are under 0.12 eV/Å and the next step promises under 0.03 eV, or once they are under 0.35 eV/Å and two steps have gained under 0.03 eV.", "check_against_measurements": {"summary": "The calculated electron barriers were compared with 84 published values, for cleanly laid metals and a few silicides on 16 semiconductors, and their difference between two semiconductors under one contact was 0.42 eV off (root mean square), or 0.38 eV without two partly finished cases. Diamond, SiC, GaN and ZnO were then set aside, as their barriers had been 0.6 to 1.2 eV off in separate checks of changing the contact, and on the other eleven it was 0.30 eV off, against 0.58 eV for predicting none, with barriers that were 0.16 eV too low on average, and nearly 0.4 eV on ZnS, ZnTe and CdTe. The difference between two contacts on one III–V crystal was worse than predicting none, and so was that between two nitrides or other such compounds on Si or Ge. On Ge, counting a later comparison, six of the seven contacts that were calculated under 0.35 eV measure 0.49 to 0.60. The ordered alloys, InAs, GaSb, AlSb, AlP, BP, BAs, BeTe, CdSe, the polar faces of CdS, compound contacts on any of these but Si and Ge, hole barriers, interface energies and the effect of changing the face are unchecked.", "properties": {"electron barrier": {"bar": "missed, with an error in a change of 0.42 eV, against a bar of 0.40 and 1.50 for predicting no change, once two partly finished cases are counted", "least_change_taken_as_resolved": "0.45 eV"}}, "failed": {"a barrier's change between two contacts on one III–V crystal": "an error in a change of 0.22 eV, against a bar of 0.40 and 0.17 for predicting no change", "a barrier's change between two nitrides or other such compounds on Si or Ge": "an error in a change of 0.36 eV, against a bar of 0.40 and 0.26 for predicting no change"}}, "notes": ["every interface is clean and at 0 K; the search lets the outer 3 to 4 Å of each crystal mix, which for a reactive metal can take up most or all of the contact, as that may be only 11 Å thick", "the search is short and can miss the lowest arrangement, and the barriers have no image lowering or band bending", "the k-mesh is shifted to leave out the zone's centre, so states at a band's very edge aren't sampled; a negative barrier means that the Fermi level lies in the band, and its size is rough", "VASP supplied the band edges' small steps from the k-mesh to the true extrema, and the spin–orbit shift"], "caution": "Some of these results are doubtful; see the notes after them.", "electron_barrier_eV": 1.2, "hole_barrier_eV": 1.03, "hse06_band_gap_eV": 2.23, "interface_energy_J_per_m2": -0.71, "interface_energy_with_no_reservoir_J_per_m2": 0.57, "values_are": "means over the cells", "cells_without_a_result": 0, "barrier_standard_error_eV": 0.24, "barrier_standard_error_is": "from the difference between a cell's two interfaces", "chemical_potentials_against_the_elements_eV": {"Ga": -0.53, "P": -0.53, "Y": -0.92, "Si": -0.92}, "cells": [{"contact_face": "(110)", "contact_strains_percent": [0.4, -4.4], "area_angstrom2": 42.0, "formula": "Ga22P26Si12Y17", "electron_barrier_eV": 1.2, "hole_barrier_eV": 1.03, "interface_energy_J_per_m2": -0.71, "rough_electron_barriers_at_the_semiconductors_upper_and_lower_faces_from_the_field_in_its_middle_eV": [0.96, 1.45], "k_mesh": [4, 4, 1], "largest_force_eV_per_angstrom": 0.119, "relaxation_settled": true, "thickest_mixed_layer_angstrom": 2.0, "contact_atoms": 29, "contact_atoms_over_3.6_angstrom_from_the_semiconductors": 20, "structure_from_the_learned_potential": {"lattice_angstrom": [[3.854, 5.45, 0.0], [-3.854, 5.45, 0.0], [1.859, 1.934, 37.988]], "species": ["Si", "Si", "Si", "Si", "Y", "Y", "Y", "Y", "P", "P", "P", "P", "Ga", "Ga", "Ga", "Ga", "P", "P", "Ga", "P", "Ga", "P", "Ga", "P", "Ga", "P", "Ga", "P", "Ga", "P", "Ga", "P", "Ga", "P", "Ga", "P", "Ga", "P", "Ga", "P", "Ga", "P", "Ga", "P", "Ga", "P", "P", "P", "Ga", "Ga", "Ga", "Y", "P", "P", "Ga", "P", "P", "Y", "Y", "Y", "Y", "Si", "Si", "Si", "Si", "Y", "Y", "Y", "Y", "Si", "Si", "Si", "Si", "Y", "Y", "Y", "Y"], "cartesian_positions_angstrom": [[0.003, 2.985, -15.161], [0.003, 8.435, -15.161], [1.93, 7.062, -14.445], [-1.924, 7.062, -14.446], [1.93, 4.396, -13.475], [-1.924, 4.396, -13.475], [-0.001, 7.149, -12.008], [-0.001, 1.699, -12.008], [0.002, 9.842, -11.598], [0.002, 4.392, -11.598], [-1.919, 6.876, -9.739], [1.935, 6.876, -9.739], [0.01, 5.43, -9.494], [0.01, 10.88, -9.494], [-1.92, 8.162, -7.768], [1.934, 8.162, -7.768], [0.007, 4.063, -7.647], [0.007, 9.513, -7.647], [0.004, 0.018, -5.755], [-1.923, 6.824, -5.801], [0.004, 5.468, -5.755], [1.931, 6.824, -5.801], [1.927, 2.725, -3.854], [0.0, 9.538, -3.854], [-1.927, 2.725, -3.854], [0.0, 4.088, -3.854], [0.0, 0.0, -1.927], [-1.927, 6.812, -1.927], [0.0, 5.45, -1.927], [1.927, 6.812, -1.927], [-1.927, 8.175, 0.0], [0.0, 9.538, 0.0], [-1.927, 2.725, 0.0], [0.0, 4.088, 0.0], [0.0, 0.0, 1.927], [-1.927, 6.812, 1.927], [0.0, 5.45, 1.927], [1.927, 6.812, 1.927], [1.927, 2.725, 3.854], [0.0, 9.538, 3.854], [-1.927, 2.725, 3.854], [0.0, 4.088, 3.854], [-0.029, 0.033, 5.744], [-1.898, 6.768, 5.769], [0.031, 5.393, 5.797], [1.902, 6.819, 5.802], [-0.022, 4.123, 7.749], [-0.039, 9.584, 7.673], [-2.018, 8.116, 7.646], [1.931, 8.17, 7.74], [-3.083, 5.391, 9.5], [1.662, 4.506, 9.974], [1.866, 7.134, 9.922], [-1.913, 7.261, 9.944], [-1.754, 3.825, 10.62], [-0.054, 9.97, 11.769], [-0.075, 4.528, 12.004], [-0.062, 7.246, 12.151], [-0.055, 1.781, 12.204], [1.904, 4.552, 13.816], [-2.041, 4.551, 13.824], [-1.973, 7.327, 14.672], [1.847, 7.326, 14.678], [-0.065, 5.958, 15.442], [-0.068, 0.539, 15.444], [-0.066, 3.281, 16.574], [-0.065, 8.733, 16.58], [1.859, 6.087, 17.669], [-1.991, 6.087, 17.665], [1.86, 3.431, 18.829], [-1.992, 3.431, 18.829], [-0.066, 7.453, 19.424], [-0.065, 2.004, 19.424], [-0.066, 4.794, 20.589], [-0.065, 10.244, 20.588], [1.861, 7.599, 21.674], [-1.993, 7.599, 21.674]]}, "structure_relaxed_in_r2scan": {"lattice_angstrom": [[3.854, 5.45, 0.0], [-3.854, 5.45, 0.0], [1.861, 1.968, 37.953]], "species": ["Si", "Si", "Si", "Si", "Y", "Y", "Y", "Y", "P", "P", "P", "P", "Ga", "Ga", "Ga", "Ga", "P", "P", "Ga", "P", "Ga", "P", "Ga", "P", "Ga", "P", "Ga", "P", "Ga", "P", "Ga", "P", "Ga", "P", "Ga", "P", "Ga", "P", "Ga", "P", "Ga", "P", "Ga", "P", "Ga", "P", "P", "P", "Ga", "Ga", "Ga", "Y", "P", "P", "Ga", "P", "P", "Y", "Y", "Y", "Y", "Si", "Si", "Si", "Si", "Y", "Y", "Y", "Y", "Si", "Si", "Si", "Si", "Y", "Y", "Y", "Y"], "cartesian_positions_angstrom": [[0.004, 2.988, -15.142], [0.003, 8.438, -15.143], [1.931, 7.064, -14.47], [-1.923, 7.064, -14.469], [1.931, 4.41, -13.497], [-1.923, 4.409, -13.497], [0.004, 7.177, -12.03], [0.005, 1.727, -12.03], [0.005, 9.856, -11.593], [0.005, 4.406, -11.593], [-1.924, 6.87, -9.733], [1.93, 6.87, -9.733], [0.003, 5.434, -9.494], [0.003, 10.884, -9.494], [-1.924, 8.159, -7.769], [1.93, 8.159, -7.769], [0.003, 4.062, -7.644], [0.003, 9.512, -7.644], [0.002, 0.012, -5.762], [-1.925, 6.825, -5.797], [0.002, 5.462, -5.762], [1.928, 6.825, -5.797], [1.927, 2.725, -3.854], [0.0, 9.538, -3.854], [-1.927, 2.725, -3.854], [0.0, 4.088, -3.854], [0.0, 0.0, -1.927], [-1.927, 6.812, -1.927], [0.0, 5.45, -1.927], [1.927, 6.812, -1.927], [-1.927, 8.175, 0.0], [0.0, 9.538, 0.0], [-1.927, 2.725, 0.0], [0.0, 4.088, 0.0], [0.0, 0.0, 1.927], [-1.927, 6.812, 1.927], [0.0, 5.45, 1.927], [1.927, 6.812, 1.927], [1.927, 2.725, 3.854], [0.0, 9.538, 3.854], [-1.927, 2.725, 3.854], [0.0, 4.088, 3.854], [-0.022, 0.023, 5.755], [-1.896, 6.762, 5.767], [0.027, 5.385, 5.8], [1.9, 6.814, 5.798], [-0.019, 4.085, 7.734], [-0.047, 9.581, 7.691], [-1.997, 8.094, 7.668], [1.91, 8.158, 7.755], [-3.192, 5.45, 9.539], [1.624, 4.538, 9.956], [1.89, 7.178, 9.977], [-1.898, 7.266, 9.972], [-1.682, 3.9, 10.522], [-0.05, 9.965, 11.72], [-0.074, 4.527, 11.987], [-0.05, 7.25, 12.146], [-0.049, 1.764, 12.205], [1.899, 4.55, 13.808], [-2.028, 4.558, 13.815], [-1.975, 7.341, 14.692], [1.862, 7.343, 14.68], [-0.057, 5.957, 15.406], [-0.064, 0.54, 15.405], [-0.064, 3.286, 16.557], [-0.056, 8.734, 16.55], [1.861, 6.103, 17.655], [-1.982, 6.107, 17.653], [1.867, 3.445, 18.811], [-1.99, 3.447, 18.809], [-0.06, 7.462, 19.407], [-0.062, 2.011, 19.403], [-0.062, 4.801, 20.564], [-0.062, 10.252, 20.562], [1.865, 7.625, 21.656], [-1.988, 7.625, 21.656]]}}], "notes_on_the_results": {"notes": ["in cell 1 the two interfaces together are rich in the semiconductor's anions, as the search could choose among a face's endings and add atoms; a real contact with fewer to draw on could have another barrier", "in its cell the two crystals have mixed, so the interface isn't abrupt: the barrier there is that of the mixed layer found, and not of the contact's own crystal and face, and the interface energy includes the heat of that reaction, as far as this thin cell and short search let it go", "the search could add or remove atoms at the chemical potentials given, as if from a reservoir, and the interface energy includes what that gained; had the two crystals been their only source, with pure elements left over, the same cells would give 0.57 J/m², or less if those elements reacted in turn"]}, "run_times": ["structure search with the learned potential PET-MAD, 6 runs (77 to 176 atoms): 237 to 737 s each on 16 vCPUs (AMD EPYC, Intel Xeon).", "r²SCAN relaxation in our DFT code (77 atoms): 36 s on 16 vCPUs (Intel Xeon).", "r²SCAN single point in our DFT code (77 atoms): 85 s on 16 vCPUs (AMD EPYC)."]}